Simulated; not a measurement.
{"formula": "Gd3Al5O12", "space_group": "Ia-3d", "property": "surface energy and band edges", "of": {"face": "(1 1 0)", "termination": "half a plane of Al, with O at 0.15 Å beneath it as cut"}, "method": {"name": "r²SCAN on a slab, with HSE06 for the band edges that are marked so", "program": "dft", "known_error": "Magnets with a gap are untested, and on ten faces of other crystals ionisation energies were on average 0.8 eV too low in r²SCAN and 0.4 eV off in HSE06, and up to 1.7 and 1.1 too low."}, "notes": ["The slab was started in the crystal's magnetic order, and no other was tried at the face.", "The band edges are the crystal's own, and leave out the face's states in the gap.", "The moments are sizes, for each element's outermost atoms, however deep those lie. Each is within a sphere whose radius is about 0.4 of its atom's shortest bond, so a change in that bond at the face changes the value by that alone.", "The cut leaves half of one plane on each side, and a face that ends in a whole plane can have very different values.", "The cut breaks 15.4 Al–O (1.77 to 1.93 Å) and 7.7 Gd–O (2.34 to 2.48 Å) bonds per nm², for the two new faces together.", "The slab's atoms weren't shaken in DFT, so any distortion that orders the orbitals at the face may have been missed. In our tests with a U on six faces whose ions have a choice of orbitals, shaking lowered two surface energies, by 12 and 23%.", "The slab is bare and stoichiometric. A learned potential (PET-OMat, with Tb for Gd) chose its cut and starting positions, from which r²SCAN relaxed it, with its middle held. A reconstruction may have been missed.", "The remaining notes are on the crystal's structure and ground state.", "The gap in r²SCAN is typically 20 to 30% too narrow, by our tests.", "r²SCAN can choose the wrong magnetic order, or give one to a crystal that really has none."], "caution": "Some of these results are doubtful; see the notes after them.", "values": {"surface_energy_J_per_m2": 1.79, "ionisation_energy_eV": 7.2, "electron_affinity_eV": 2.39, "ionisation_energy_hse06_eV": 8.01, "electron_affinity_hse06_eV": 2.02, "gap_at_face_eV": 3.81, "filled_surface_states_above_valence_top_eV": 0.74, "empty_surface_states_below_conduction_bottom_eV": 0.27, "tensile_surface_stress_averaged_over_directions_N_per_m": -1.4, "outer_atoms_move_out_from_slab_middle_A": {"Al": {"least": -1.46, "greatest": -0.3}}, "moment_within_spheres_of_topmost_atoms_μB": {"Gd": 6.79}, "their_moment_within_spheres_in_the_crystal_μB": {"Gd": 6.87}}, "structure": {"cell": {"a": 12.107}, "sites": [["Gd", "24c", 0.125, 0, 0.25], ["Al", "16a", 0, 0, 0], ["Al", "24d", 0.375, 0, 0.25], ["O", "96h", 0.0317, 0.049, 0.6483]], "relaxed_in": "r²SCAN", "starting_structure": "a calculated one from the Materials Project", "slab": {"atoms": 240, "thickness_A": 25.7, "surface_cell": {"a": 10.48, "b": 10.48, "gamma": 109.5}}}, "ground_state": {"method": "r²SCAN", "program": "dft", "energy_above_hull_meV_per_atom": 0, "magnetic_order": "antiferromagnetic", "kind_of_order_is_decided_in_this_method": false}, "notes_on_the_results": {"notes": ["Relaxing forms new Al–O bonds of 1.73 Å in place of severed ones.", "It moves O atoms by up to 2.3 Å, so the values are of a face that has rearranged, and may no longer end as it was cut.", "Another cut of this face, which the learned potential puts about as low or lower, wasn't calculated to the end or failed a check.", "The remaining notes are on the crystal's structure and ground state.", "The magnetic order is undecided, since the lowest states are too close to rank with confidence.", "The gap depends on the order: in r²SCAN and on the same k-points, another state, with a net moment of 7.0 μB per formula unit, has a gap that is 0.13 eV narrower."]}, "run_times": {"this_property": ["The learned potential PET-OMat, first guess at the structure, which DFT may not use (80 atoms): 14 s on 4 vCPUs (AMD EPYC).", "The learned potential PET-OMat, screening and relaxations of candidate slabs, 4 runs: from 8 s (at most 96 atoms) to 6.3 min (at most 200 atoms, 1 face) on 16 vCPUs, summing to 12 min.", "r²SCAN single point, 8 runs (spin-polarised): from 52 s (80 atoms, 12 k-points) to 11 min (240 atoms, 4 k-points, cell with vacuum) on 16 vCPUs (AMD EPYC), summing to 40 min.", "r²SCAN single point, 5 runs (spin-polarised): from 8.0 min (80 atoms, 288 k-points) to 83 min (240 atoms, 36 k-points, cell with vacuum) on 32 vCPUs, summing to 3.1 h.", "r²SCAN relaxation in a fixed cell, 2 runs (4 k-points, spin-polarised, cell with vacuum): 12 min (160 atoms, 21 steps) and 12 min (240 atoms, 7 steps) on 16 vCPUs (AMD EPYC).", "r²SCAN single point with band energies, 2 runs (spin-polarised): 28 s (80 atoms, 2×2×2 k-mesh, bands at 1 k-point) and 18 min (240 atoms, 4 k-points, bands at 14 k-points, cell with vacuum) on 16 vCPUs (AMD EPYC).", "HSE06 single point with band energies (80 atoms, 2×2×2 k-mesh, bands at 1 k-point, spin-polarised): 2.2 min on 32 vCPUs (Intel Xeon).", "HSE06 single point (160 atoms, 4 k-points, spin-polarised, cell with vacuum): 9.2 h on 32 vCPUs (Intel Xeon).", "Together these used 422 vCPU-hours.", "These runs were for 4 cuts of its faces together."]}}